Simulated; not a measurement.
{"formula": "Tl2Mn(SeO4)2·6H2O", "space_group": "P2_1/c", "property": "orbital make-up of the electronic states", "method": {"name": "r²SCAN+U (U = 1.7 eV on Mn), with Löwdin's projections of the states", "program": "our DFT code", "known_error": "In our tests on eleven compounds of Cr to Ni, VASP's U, which acts on other orbitals than our DFT code's, gave the d states 1 to 9 points more of the valence edge, in one made the lowest empty state another band's, and moved the d states' centre up by up to 0.4 eV and the anion's p down by up to 0.6 in the five where those were compared, while another choice of orbitals often changes a share by 10 to 60% of itself."}, "notes": ["Our DFT code projects the states on free atoms' orbitals, made orthogonal by Löwdin's method, and our own script averages over energy, so counts and shares are approximate.", "A shell's centre is the mean energy of the middle 80% of its filled states, over all its element's atoms, and its marks are the means around their 10% and 90% points. Its count includes its share of the bonds, so a formally empty shell has one too.", "What a shell has below the lowest energy that is counted, as in the 2s bands of N, O and F, is left out, so its count can be short.", "Energies are from the valence-band top, and states are counted down to −12 eV, or −17 for Tl 6s. A shell may have gaps between its marks, so its centre is a mean and needn't be a level. Weight in a distant band can pull a mark far out, and the centre too.", "The U lowers the filled states of the shell that it acts on and raises the empty ones, so these figures depend on its size.", "The shares of the highest filled and the lowest empty state are means over any states that are degenerate with them. Those within 0.3 eV can differ, since a flatter band nearby can outweigh that state.", "The rest of the states lies in shells that aren't named, such as most elements' outer s, or in no orbital, as between the atoms. Most metals' empty p shells aren't projected on, so their neighbours' counts and shares take in part of that weight.", "These states are calculated without spin–orbit coupling, which would split Se 4p and Tl 6p.", "The remaining notes are on the crystal's structure and ground state.", "In our tests on oxides of divalent Mn or Ni, the gap in r²SCAN with a U was mostly too narrow, by up to 1.8 eV.", "With spin–orbit coupling a gap in r²SCAN+U is usually too narrow, so it needn't be nearer the real one than the gap without.", "r²SCAN+U can choose the wrong magnetic order, or give one to a crystal that really has none."], "caution": "The crystal's structure or ground state is in some doubt; see the notes after the results.", "structure": {"cell": {"a": 6.339, "b": 12.655, "c": 9.39, "beta": 104.95}, "sites": [["Tl", "4e", 0.3485, 0.1564, 0.6412], ["Mn", "2a", 0, 0, 0], ["H", "4e", 0.0015, 0.1907, 0.8526], ["H", "4e", 0.0685, 0.6016, 0.7678], ["H", "4e", 0.1041, 0.1234, 0.2546], ["H", "4e", 0.3242, 0.0867, 0.2205], ["H", "4e", 0.3367, 0.6449, 0.5226], ["H", "4e", 0.3458, 0.5613, 0.4009], ["Se", "4e", 0.266, 0.6324, 0.0877], ["O", "4e", 0.0316, 0.6755, 0.1128], ["O", "4e", 0.0302, 0.1171, 0.8299], ["O", "4e", 0.1732, 0.1084, 0.1748], ["O", "4e", 0.2262, 0.5643, 0.9343], ["O", "4e", 0.3037, 0.5708, 0.4935], ["O", "4e", 0.3908, 0.555, 0.2258], ["O", "4e", 0.4285, 0.7337, 0.0835]], "relaxed_in": "r²SCAN+U (U = 1.7 eV on Mn)", "starting_structure": "a calculated one from the Open Quantum Materials Database"}, "values": {"filled_shells": {"Tl 6s": {"electrons_per_atom": 2.0, "centre_eV": -3.5, "lower_mark_eV": -5.3, "upper_mark_eV": -1.4}, "Tl 6p": {"electrons_per_atom": 0.4, "centre_eV": -3.6, "lower_mark_eV": -7.1, "upper_mark_eV": -2.3}, "Mn 3d": {"electrons_per_atom": 5.2, "centre_eV": -1.91, "lower_mark_eV": -4.8, "upper_mark_eV": -0.1}, "H 1s": {"electrons_per_atom": 0.4, "centre_eV": -8.15, "lower_mark_eV": -9.1, "upper_mark_eV": -5.4}, "Se 4p": {"electrons_per_atom": 1.4, "centre_eV": -6.53, "lower_mark_eV": -7.6, "upper_mark_eV": -5.1}, "O 2p": {"electrons_per_atom": 5.0, "centre_eV": -4.21, "lower_mark_eV": -8.2, "upper_mark_eV": -2.0}}, "shares_within_0.3_eV_of_the_valence_band_top_percent": {"Mn 3d": 62, "O 2p": 32, "Tl 6s": 1, "the rest": 4}, "shares_within_0.3_eV_of_the_conduction_band_bottom_percent": {"Tl 6p": 47, "O 2p": 23, "H 1s": 4, "Tl 6s": 1, "Se 4p": 1, "the rest": 25}, "shares_of_the_highest_filled_state_percent": {"Mn 3d": 61, "O 2p": 33, "the rest": 4}, "shares_of_the_lowest_empty_state_percent": {"Tl 6p": 58, "O 2p": 17, "H 1s": 4, "the rest": 21}, "other_spins_edge_below_the_valence_band_top_eV": 1.3, "other_spins_edge_above_the_conduction_band_bottom_eV": 0.0, "top_and_bottom_have_opposite_spins": false}, "ground_state": {"method": "r²SCAN+U", "program": "our DFT code", "energy_above_hull_meV_per_atom": 3, "magnetic_order": "ferromagnetic", "kind_of_order_is_decided_in_this_method": false}, "notes_on_the_results": {"notes": ["The remaining notes are on the crystal's structure and ground state.", "The magnetic order is undecided, since the lowest states are too close to rank with confidence.", "The ground state's band edges weren't searched for again with spin–orbit coupling, so its gap with that may be too wide."]}, "run_times": {"this_property": ["Our DFT code, r²SCAN+U single point with density of states (62 atoms, 36 k-points, 270-point k-mesh for the density of states, spin-polarised): 5.5 min on 16 vCPUs (AMD EPYC)."]}}